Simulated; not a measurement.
{"formula": "K3Pu2Cl8", "space_group": "Cmmm", "property": "relaxed structure and formation energy", "method": {"name": "r²SCAN+rVV10", "program": "dft", "known_error": "On compounds of Pa to Cm in our tests, with or without rVV10, it missed over 50 measured formation enthalpies by 0.07 to 0.08 eV per atom and 147 volumes by 2.2% on average."}, "notes": ["A learned potential took the relaxation's first steps, and DFT finished it. No distortion of lower symmetry was looked for, except any that an order of spins or orbitals brings, so the crystal may be unstable against one.", "The values with spin–orbit coupling rest on a further run, with no atom moved and the spins started along c. All the others leave it out. With Pa to Cm we haven't tested the coupling's effect on the formation energy against measurement, and it can differ much between functionals and between programs.", "The hull is built from a list of measured and predicted phases of these elements, in the same method. Most of those were relaxed by a learned potential and then loosely by DFT, which in a few left the potential's cell as it was.", "In our tests the cohesive energies of Th to Cm missed by up to 1 eV per atom.", "The density takes Pu's mass number as 244.", "A label such as K1 counts that element's sites, in the structure's order.", "The formation energy is relative to bcc K, distorted δ-Pu (not its usual form, antiferromagnetic in r²SCAN+rVV10, unlike the real metal) and Cl₂ molecules.", "Our list of phases has no other structure of this formula, so none was compared.", "A partly filled 5f shell has several states in r²SCAN, and a calculation can end in one that is up to 0.1 eV per atom above the lowest, with another gap and another ranking of the magnetic orders. In our tests, r²SCAN's volumes for metals with moments on plutonium ran from 6% too small to 10% too large. In our tests, r²SCAN put plutonium's dihalides, Pu₂Cl₅ and Pu₂Br₅ 50 to 150 meV per atom below mixtures of the metal and the trihalide. That is doubtful, since a study of the phase diagram of Pu and PuCl₃ found no lower chloride (Los Alamos report LADC-5728).", "The moments on plutonium are the spins alone, without the orbital moment, which opposes the spin and is usually as large or larger. The real moments on plutonium, and their order, may be quite different, and in many such metals they vanish. With five 5f electrons plutonium's real moment is about 1 μB at most, and with six it is zero, so a larger spin here doesn't mean a larger real moment.", "Plutonium has no stable isotope, so this crystal is radioactive.", "Without a U, r²SCAN+rVV10 can turn an insulating oxide or halide with moments into a metal.", "r²SCAN+rVV10 can give a metal moments that are too large, or that the real one lacks, and can choose the wrong order."], "caution": "Some of these results are doubtful; see the notes after them.", "values": {"formation_energy_eV_per_atom": -2.36, "energy_above_hull_meV_per_atom": 45, "cohesive_energy_eV_per_atom": 3.95, "band_gap_eV": 0.0, "states_at_fermi_level_per_eV_per_atom": 0.69, "unenhanced_sommerfeld_coefficient_mJ_per_K2_per_mol_of_atoms": 1.63, "density_g_per_cm3": 4.22, "volume_Å3_per_atom": 26.93, "magnetic_order": "ferromagnetic", "kind_of_order_is_decided_in_this_method": false, "net_moment_μB_per_formula_unit": 11.0, "formation_energy_with_spin_orbit_eV_per_atom": -2.32, "band_gap_with_spin_orbit_eV": 0.0, "states_at_fermi_level_with_spin_orbit_per_eV_per_atom": 0.7, "dimensions_of_bonding": 3, "is_polar": false, "nearest_neighbours_Å": {"Pu–Cl": 2.88, "K–Cl": 3.04}, "neighbours": {"K1": "8 Cl (4 at 3.11 and 4 at 3.12 Å) [KCl₈ cube]", "K2": "8 Cl (2 at 3.04, 4 at 3.17 and 2 at 3.27 Å) [KCl₈ cube]", "Pu": "8 Cl at 2.88 to 3.06 Å [PuCl₈ cube]", "Cl1": "2 Pu at 3.06 Å and 4 K (2 at 3.11 and 2 at 3.27 Å)", "Cl2": "2 Pu at 2.88 Å and 2 K at 3.04 Å", "Cl3": "2 Pu at 2.94 and 2.97 Å and 3 K (1 at 3.12 and 2 at 3.17 Å)"}, "shortest_distances_of_other_pairs_Å": {"K–K": 3.62, "K–Pu": 3.73}, "lowest_mixture_of_other_formulas": [{"formula": "K2PuCl5", "space_group": "Pnma", "share_of_atoms": 0.923, "formation_energy_eV_per_atom": -2.459, "structure_is_from": "the Materials Project"}, {"formula": "Pu2Cl5", "space_group": "C2/c", "share_of_atoms": 0.054, "formation_energy_eV_per_atom": -2.505, "structure_is_from": "OQMD"}, {"formula": "Pu", "share_of_atoms": 0.023}], "energy_above_that_mixture_meV_per_atom": 45}, "structure": {"cell": {"a": 9.719, "b": 14.663, "c": 4.913}, "sites": [["K", "2a", 0, 0, 0], ["K", "4h", 0.2741, 0, 0.5], ["Pu", "4i", 0, 0.2545, 0], ["Cl", "4j", 0, 0.1297, 0.5], ["Cl", "4j", 0, 0.3571, 0.5], ["Cl", "8p", 0.2474, 0.1356, 0]], "relaxed_in": "r²SCAN+rVV10", "before_relaxation": {"source": "a calculated one from the Alexandria database", "space_group": "C2/m", "cell": {"a": 15.577, "b": 8.635, "c": 7.484, "beta": 107.74}, "sites": [["K", "2a", 0, 0, 0], ["K", "4h", 0, 0.2592, 0.5], ["Pu", "4i", 0.2529, 0, 0.5334], ["Cl", "4i", 0.1238, 0, 0.7242], ["Cl", "4i", 0.3606, 0, 0.3085], ["Cl", "8j", 0.1477, 0.2321, 0.2921]]}}, "notes_on_the_results": {"notes": ["The states at the Fermi level are averaged over about 0.1 eV. Its bands overlap so little that this average may be what gives it most of them, so they and the Sommerfeld coefficient are only rough.", "The crystal's relaxation moved far from the starting structure.", "The crystal's relaxation began in space group C2/m with 13 atoms in the primitive cell, and ended within 0.03 Å of the higher symmetry of space group Cmmm.", "Through its 8 Cl, Pu shares edges with 4 Pu. That count leaves out K.", "The magnetic order is undecided, since the lowest states are too close to rank with confidence.", "Any gap is under 0.05 eV, as the valence and conduction bands touch or nearly do. DFT can miss strong correlation in the 5f bands of plutonium, so the real states at the Fermi level may be quite different."]}, "run_times": {"relaxation_and_ground_state": ["The learned potential PET-OMat, first guess at the structure, which DFT may not use (13 atoms): 7 s on 4 vCPUs (AMD EPYC).", "r²SCAN+rVV10 single point, 5 runs (13 atoms, spin-polarised): from 46 s (48 k-points, light settings) to 1.9 min (24 k-points) on 4 vCPUs (Intel Xeon), summing to 6.9 min.", "r²SCAN+rVV10 single point, 22 runs (spin-polarised): from 16 s (13 atoms, 72 k-points, light settings) to 3.9 min (26 atoms, 24 k-points, light settings) on 16 vCPUs (Intel Xeon), summing to 26 min.", "r²SCAN+rVV10 relaxation, 8 runs (spin-polarised): from 3.4 min (13 atoms, 120 k-points, 6 steps) to 29 min (13 atoms, 100 k-points, 30 steps) on 16 vCPUs (Intel Xeon), summing to 1.8 h.", "r²SCAN+rVV10 single point with band energies, 2 runs (13 atoms, 360 k-points, spin-polarised): 1.8 min (bands at 124 k-points) and 1.8 min (bands at 8 k-points) on 16 vCPUs (Intel Xeon).", "r²SCAN+rVV10 single point with density of states (13 atoms, 54 k-points, 432-point k-mesh for the density of states, spin-polarised): 42 s on 16 vCPUs (Intel Xeon).", "r²SCAN+rVV10+SOC single point with density of states (13 atoms, 54 k-points, 432-point k-mesh for the density of states): 4.9 min on 16 vCPUs (Intel Xeon).", "Together these used 39 vCPU-hours."]}}